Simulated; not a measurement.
{"formula": "Na2BaNpF8", "space_group": "I-4m2", "property": "relaxed structure and formation energy", "method": {"name": "r²SCAN", "program": "dft", "known_error": "On compounds of Pa to Cm in our tests, with or without rVV10, it missed over 50 measured formation enthalpies by 0.07 to 0.08 eV per atom and 147 volumes by 2.2% on average."}, "notes": ["A learned potential took the relaxation's first steps, and DFT finished it. No distortion of lower symmetry was looked for, except any that an order of spins or orbitals brings, so the crystal may be unstable against one.", "The values with spin–orbit coupling rest on a further run, with no atom moved and the spins started along c. All the others leave it out. With Pa to Cm we haven't tested the coupling's effect on the formation energy against measurement, and it can differ much between functionals and between programs.", "The hull is built from a list of measured and predicted phases of these elements, in the same method. Most of those were relaxed by a learned potential and then loosely by DFT, which in a few left the potential's cell as it was.", "In our tests the cohesive energies of Th to Cm missed by up to 1 eV per atom.", "A label such as Na1 counts that element's sites, in the structure's order.", "The formation energy is relative to bcc Na, bcc Ba, α-Np and F₂ molecules.", "Our list of phases has no other structure of this formula, so none was compared.", "A partly filled 5f shell has several states in r²SCAN, and a calculation can end in one that is up to 0.1 eV per atom above the lowest, with another gap and another ranking of the magnetic orders.", "The moments on neptunium are the spins alone, without the orbital moment, which opposes the spin and is usually as large or larger. The real moments on neptunium, and their order, may be quite different, or they may vanish.", "Neptunium has no stable isotope, so this crystal is radioactive.", "With spin–orbit coupling a gap in r²SCAN is usually too narrow, so it needn't be nearer the real one than the gap without.", "r²SCAN can choose the wrong magnetic order, or give one to a crystal that really has none."], "caution": "Some of these results are doubtful; see the notes after them.", "values": {"formation_energy_eV_per_atom": -3.724, "energy_above_hull_meV_per_atom": 25, "cohesive_energy_eV_per_atom": 5.02, "band_gap_eV": 1.77, "gap_is_direct": false, "least_direct_gap_eV": 1.78, "density_g_per_cm3": 5.12, "volume_Å3_per_atom": 15.47, "magnetic_order": "ferromagnetic", "kind_of_order_is_decided_in_this_method": false, "net_moment_μB_per_formula_unit": 3.0, "formation_energy_with_spin_orbit_eV_per_atom": -3.723, "band_gap_with_spin_orbit_eV": 1.54, "dimensions_of_bonding": 3, "is_polar": false, "nearest_neighbours_Å": {"Np–F": 2.28, "Na–F": 2.5, "Ba–F": 2.6}, "neighbours": {"Na1": "8 F at 2.52 Å [NaF₈ cube]", "Na2": "8 F at 2.50 Å [NaF₈ cube]", "Ba": "8 F at 2.60 Å [BaF₈ cube]", "Np": "8 F at 2.28 Å [NpF₈ cube]", "F": "1 Np at 2.28 Å, 2 Na at 2.50 and 2.52 Å and 1 Ba at 2.60 Å"}, "lowest_mixture_of_other_formulas": [{"formula": "Na2NpF6", "space_group": "Immm", "share_of_atoms": 0.75, "formation_energy_eV_per_atom": -3.605, "structure_is_from": "our own calculations"}, {"formula": "BaF2", "space_group": "Fm-3m", "share_of_atoms": 0.25, "formation_energy_eV_per_atom": -4.183, "structure_is_from": "the Materials Project"}], "energy_above_that_mixture_meV_per_atom": 25}, "structure": {"cell": {"a": 5.657, "c": 11.598}, "sites": [["Na", "2a", 0, 0, 0], ["Na", "2c", 0, 0.5, 0.25], ["Ba", "2b", 0, 0, 0.5], ["Np", "2d", 0, 0.5, 0.75], ["F", "16j", 0.2268, 0.2598, 0.863]], "relaxed_in": "r²SCAN", "before_relaxation": {"source": "a calculated one from the Alexandria database", "space_group": "I-4m2", "cell": {"a": 5.747, "c": 11.712}, "sites": [["Na", "2a", 0, 0, 0], ["Na", "2c", 0, 0.5, 0.25], ["Ba", "2b", 0, 0, 0.5], ["Np", "2d", 0, 0.5, 0.75], ["F", "16j", 0.2254, 0.2627, 0.8627]]}}, "notes_on_the_results": {"notes": ["Another state ties with parallel spins, which are shown by convention.", "The lowest orders that were compared lie within 1 meV per magnetic atom of each other, so in this method the crystal would order only below about 10 K, if at all, unless other pairs of spins couple more strongly.", "Through its 8 F, each Na shares edges with 4 Na, 4 Ba and 4 Np. Through its 8 F, Ba shares edges with 8 Na and 4 Np. Through its 8 F, Np shares edges with 8 Na and 4 Ba.", "The magnetic order is undecided, since the lowest states are too close to rank with confidence.", "The band gap is indirect, from the zone-boundary point k = (0.5, 0.5, 0.5) to the zone-boundary point k = (0.5, 0, 0.5). Both edges of the gap belong to the majority spin. The least direct gap within one spin lies at the zone-boundary point k = (0.5, 0, 0.5). r²SCAN puts the filled 5f levels of neptunium too high and the empty ones too low, so the real gap may be much wider than r²SCAN's, as it was by 1.5 to 2 eV in our tests of three dioxides. Here k is in the reciprocal axes of the conventional cell."]}, "run_times": {"relaxation_and_ground_state": ["The learned potential PET-OMat, first guess at the structure, which DFT may not use (12 atoms): 9 s on 4 vCPUs (Intel Xeon).", "r²SCAN single point, 9 runs: from 12 s (12 atoms, 75 k-points, light settings) to 68 s (12 atoms, 200 k-points, spin-polarised) on 4 vCPUs (Intel Xeon), summing to 6.1 min.", "r²SCAN single point, 2 runs (24 atoms, spin-polarised): 12 s (32 k-points, light settings) and 52 s (128 k-points) on 16 vCPUs (Intel Xeon).", "r²SCAN relaxation (12 atoms, 75 k-points, spin-polarised, 5 steps): 27 s on 16 vCPUs (Intel Xeon).", "r²SCAN single point with band energies, 2 runs (12 atoms, 256 k-points, spin-polarised): 27 s (bands at 27 k-points) and 38 s (bands at 39 k-points) on 16 vCPUs (Intel Xeon).", "r²SCAN single point with band energies (12 atoms, 32 k-points, bands at 13 k-points, spin-polarised): 44 s on 4 vCPUs (Intel Xeon).", "r²SCAN+SOC single point with band energies, 2 runs (12 atoms, 32 k-points): 43 s (bands at 13 k-points) and 3.2 min (with a search for the band edges over many further k-points) on 16 vCPUs (Intel Xeon).", "Together these used 2.2 vCPU-hours."]}}